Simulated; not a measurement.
{"material": "β-Ga₂O₃/β-AlGaO₃ on β-Ga₂O₃(010)", "family": "junctions of β-Ga₂O₃'s alloys", "design": {"substrate": "beta-Ga2O3", "face": "010", "first": "beta-Ga2O3", "second": "beta-AlGaO3"}, "junction": "β-Ga₂O₃/β-AlGaO₃ on β-Ga₂O₃(010)", "structure": "β-gallia", "substrate": "β-Ga₂O₃", "face": "(010)", "method": {"program": "dft", "version": "0.2.0 for most permittivities and relaxations of superlattices", "settings": "PAW at 520 eV. Each layer is relaxed in r²SCAN as a strained bulk crystal. Its band edges are those of a dielectric-dependent hybrid, which is PBE0 with its share of exact exchange set once to the inverse of the layer's electronic permittivity in r²SCAN. r²SCAN adds the shifts from a finer k-mesh and from spin–orbit coupling. The potentials at the atoms of an r²SCAN superlattice line up the two layers, whose middles are held while the interfaces relax, and the barriers are the mean of its two interfaces'."}, "check_against_measurements": {"summary": "The barrier for electrons was compared with 10 measured junctions of β-(Al,Ga)₂O₃ on β-Ga₂O₃ (Bhuiyan et al., 2020, 2021 and 2023; Wakabayashi et al., 2018), each a valence offset from photoemission plus measured gaps, with up to 52% Al, which was rounded to eighths. Its mean error was 0.07 eV in a value and 0.12 eV in a change between two junctions, but nine of the ten come from one laboratory and are uncertain by 0.15 to 0.2 eV, and four are on (100), which isn't offered here since its calculated value depends by up to 0.2 eV on where the alloy's cell is cut. The barrier for holes, on which the type of alignment rests, failed its check, and the face's effect, alloys with In or more Al, other substrates and the gaps are unchecked.", "properties": {"barrier for electrons": {"bar": "met", "least_change_taken_as_resolved": "0.2 eV"}}, "failed": {"barrier for holes": "an error in a change of 0.133 eV, against a bar of 0.06 and 0.125 for predicting no change"}}, "warnings": "An alloy is one small ordered cell, the interfaces are undoped, and the atoms don't vibrate. Whether a layer could be grown, or would relax its strain, separate or take another structure, is untested.", "definitions": "The barrier for electrons is the second layer's conduction edge less the first's, and that for holes is the first's valence edge less the second's. Of the four methods, the last is the result, and the only one that the check against measurements speaks of. The substrate only sets the lattice in the plane. Strain is positive under tension, against a lattice that in an alloy is interpolated linearly between calculated ones.", "barriers_from_the_first_layer_into_the_second_eV": {"r²SCAN": {"electrons": 0.972, "holes": -0.258}, "HSE06": {"electrons": 0.927, "holes": -0.216}, "dielectric-dependent hybrid": {"electrons": 1.058, "holes": 0.017}, "that hybrid with spin–orbit coupling": {"electrons": 1.058, "holes": 0.017}}, "calculated_alignment": "between straddling and staggered, as one barrier is under 0.1 eV", "layers": [{"material": "β-Ga₂O₃", "is_an_ordered_model_of_an_alloy": false, "strains_along_the_cell_vectors_in_the_plane_percent": [0.0, 0.0], "principal_strains_in_the_plane_percent": [0.0, 0.0], "strain_along_the_growth_percent": -0.0, "mean_bonds_A": {"Ga–O": 1.998, "Ga–O in tetrahedra": 1.844}, "electronic_permittivity_r2scan": 3.77, "share_of_exact_exchange": 0.265, "orbitals_of_the_edges_r2scan": {"valence": {"O 2p": 0.986, "Ga 4p": 0.005, "Ga 3d": 0.007}, "conduction": {"O 2s": 0.318, "O 2p": 0.009, "Ga 4s": 0.66, "Ga 4p": 0.012}}, "gap_eV": {"r²SCAN": 3.023, "HSE06": 4.17, "dielectric-dependent hybrid": 5.04, "that hybrid with spin–orbit coupling": 5.041}, "structure_before_relaxing_A": {"symbols": ["O", "O", "O", "O", "O", "O", "O", "O", "O", "O", "O", "O", "Ga", "Ga", "Ga", "Ga", "Ga", "Ga", "Ga", "Ga"], "cell": [[5.809, 0.0, 0.0], [-2.925066, 11.899769, 0.0], [0.0, 0.0, 3.039]], "positions": [[0.156354, 1.963462, 0.0], [2.764431, 2.05866, 0.0], [0.04208, 5.902285, 0.0], [2.841854, 5.997484, 0.0], [0.119503, 9.841109, 0.0], [2.72758, 9.936307, 0.0], [4.304387, 0.047599, 1.5195], [1.582036, 3.891225, 1.5195], [4.190113, 3.986423, 1.5195], [-1.306179, 7.913346, 1.5195], [1.301898, 8.008545, 1.5195], [-1.420453, 11.85217, 1.5195], [2.990452, 4.045922, 0.0], [-0.106518, 7.853848, 0.0], [1.356015, 1.903963, 1.5195], [1.527919, 9.995806, 1.5195], [4.354899, 1.070979, 0.0], [-1.470965, 10.82879, 0.0], [-0.008432, 4.878905, 1.5195], [2.892366, 7.020864, 1.5195]]}, "structure_after_relaxing_A": {"symbols": ["O", "O", "O", "O", "O", "O", "O", "O", "O", "O", "O", "O", "Ga", "Ga", "Ga", "Ga", "Ga", "Ga", "Ga", "Ga"], "cell": [[5.809, 0.0, 0.0], [-2.925066, 11.899769, 0.0], [0.0, 0.0, 3.038931]], "positions": [[0.15384, 1.95406, 0.0], [2.766487, 2.062662, 0.0], [0.036774, 5.905395, 0.0], [2.84716, 5.994374, 0.0], [0.117447, 9.837107, 0.0], [2.730094, 9.945709, 0.0], [4.309693, 0.04449, 1.519465], [1.57998, 3.887223, 1.519465], [4.192627, 3.995825, 1.519465], [-1.308693, 7.903944, 1.519465], [1.303954, 8.012546, 1.519465], [-1.425759, 11.855279, 1.519465], [2.983887, 4.061075, 0.0], [-0.099953, 7.838694, 0.0], [1.36258, 1.88881, 1.519465], [1.521354, 10.01096, 1.519465], [4.352297, 1.077577, 0.0], [-1.468363, 10.822192, 0.0], [-0.00583, 4.872308, 1.519465], [2.889764, 7.027461, 1.519465]]}}, {"material": "β-AlGaO₃", "is_an_ordered_model_of_an_alloy": true, "strains_along_the_cell_vectors_in_the_plane_percent": [1.66, 1.85], "principal_strains_in_the_plane_percent": [1.64, 1.93], "strain_along_the_growth_percent": -1.58, "mean_bonds_A": {"Al–O": 1.942, "Ga–O in tetrahedra": 1.854}, "electronic_permittivity_r2scan": 3.37, "share_of_exact_exchange": 0.297, "orbitals_of_the_edges_r2scan": {"valence": {"O 2p": 0.981, "Ga 4p": 0.008}, "conduction": {"O 2s": 0.3, "O 2p": 0.061, "Al 3s": 0.198, "Ga 4s": 0.422, "Ga 4p": 0.018}}, "gap_eV": {"r²SCAN": 3.737, "HSE06": 4.881, "dielectric-dependent hybrid": 6.115, "that hybrid with spin–orbit coupling": 6.116}, "structure_before_relaxing_A": {"symbols": ["O", "O", "O", "O", "O", "O", "O", "O", "O", "O", "O", "O", "Al", "Al", "Al", "Al", "Ga", "Ga", "Ga", "Ga"], "cell": [[5.809, 0.0, 0.0], [-2.925066, 11.899769, 0.0], [0.0, 0.0, 2.942612]], "positions": [[0.156354, 1.963462, 0.0], [2.764431, 2.05866, 0.0], [0.04208, 5.902285, 0.0], [2.841854, 5.997484, 0.0], [0.119503, 9.841109, 0.0], [2.72758, 9.936307, 0.0], [4.304387, 0.047599, 1.471306], [1.582036, 3.891225, 1.471306], [4.190113, 3.986423, 1.471306], [-1.306179, 7.913346, 1.471306], [1.301898, 8.008545, 1.471306], [-1.420453, 11.85217, 1.471306], [2.990452, 4.045922, 0.0], [-0.106518, 7.853848, 0.0], [1.356015, 1.903963, 1.471306], [1.527919, 9.995806, 1.471306], [4.354899, 1.070979, 0.0], [-1.470965, 10.82879, 0.0], [-0.008432, 4.878905, 1.471306], [2.892366, 7.020864, 1.471306]]}, "structure_after_relaxing_A": {"symbols": ["O", "O", "O", "O", "O", "O", "O", "O", "O", "O", "O", "O", "Al", "Al", "Al", "Al", "Ga", "Ga", "Ga", "Ga"], "cell": [[5.809, 0.0, 0.0], [-2.925066, 11.899769, 0.0], [0.0, 0.0, 2.927117]], "positions": [[0.203395, 1.934882, 0.0], [2.757639, 2.091436, -0.0], [0.047462, 5.9645, 0.0], [2.836473, 5.935269, 0.0], [0.126295, 9.808333, 0.0], [2.680539, 9.964887, 0.0], [4.299005, -0.014615, 1.463558], [1.588828, 3.858448, 1.463558], [4.143072, 4.015002, 1.463558], [-1.259138, 7.884767, 1.463558], [1.295106, 8.041321, 1.463558], [-1.415071, 11.914385, 1.463558], [2.954693, 4.054115, 0.0], [-0.070759, 7.845654, -0.0], [1.391774, 1.89577, 1.463558], [1.49216, 10.003999, 1.463558], [4.36664, 1.090225, 0.0], [-1.482705, 10.809544, 0.0], [-0.020172, 4.85966, 1.463558], [2.904107, 7.040109, 1.463558]]}}], "superlattice": {"thicknesses_A": {"β-AlGaO₃": 10.2, "β-Ga₂O₃": 10.6}, "atoms_held": [2, 5, 9, 12, 16, 19, 22, 25, 29, 32, 36, 39, 44, 47, 50, 53, 58, 61, 64, 67, 71, 74, 78, 81, 85, 88, 93, 96, 100, 103, 107, 110, 113, 116, 121, 124, 127, 130, 135, 138], "structure_before_relaxing_A": {"symbols": ["O", "O", "O", "O", "O", "O", "O", "O", "O", "O", "O", "O", "O", "O", "O", "O", "O", "O", "O", "O", "O", "O", "O", "O", "O", "O", "O", "O", "O", "O", "O", "O", "O", "O", "O", "O", "O", "O", "O", "O", "O", "O", "Al", "Al", "Al", "Al", "Al", "Al", "Al", "Al", "Al", "Al", "Al", "Al", "Al", "Al", "Ga", "Ga", "Ga", "Ga", "Ga", "Ga", "Ga", "Ga", "Ga", "Ga", "Ga", "Ga", "Ga", "Ga", "O", "O", "O", "O", "O", "O", "O", "O", "O", "O", "O", "O", "O", "O", "O", "O", "O", "O", "O", "O", "O", "O", "O", "O", "O", "O", "O", "O", "O", "O", "O", "O", "O", "O", "O", "O", "O", "O", "O", "O", "O", "O", "Ga", "Ga", "Ga", "Ga", "Ga", "Ga", "Ga", "Ga", "Ga", "Ga", "Ga", "Ga", "Ga", "Ga", "Ga", "Ga", "Ga", "Ga", "Ga", "Ga", "Ga", "Ga", "Ga", "Ga", "Ga", "Ga", "Ga", "Ga"], "cell": [[5.809, 0.0, 0.0], [-2.925066, 11.899769, 0.0], [0.0, 0.0, 20.881168]], "positions": [[0.203395, 1.934882, 0.0], [0.203395, 1.934882, 2.927117], [0.203395, 1.934882, 5.854234], [0.203395, 1.934882, 8.781351], [2.757639, 2.091436, 2.927117], [2.757639, 2.091436, 5.854234], [2.757639, 2.091436, 8.781351], [0.047462, 5.9645, 0.0], [0.047462, 5.9645, 2.927117], [0.047462, 5.9645, 5.854234], [0.047462, 5.9645, 8.781351], [2.836473, 5.935269, 2.927117], [2.836473, 5.935269, 5.854234], [2.836473, 5.935269, 8.781351], [0.126295, 9.808333, 0.0], [0.126295, 9.808333, 2.927117], [0.126295, 9.808333, 5.854234], [0.126295, 9.808333, 8.781351], [2.680539, 9.964887, 2.927117], [2.680539, 9.964887, 5.854234], [2.680539, 9.964887, 8.781351], [1.373939, 11.885154, 1.463558], [1.373939, 11.885154, 4.390675], [1.373939, 11.885154, 7.317792], [1.588828, 3.858448, 1.463558], [1.588828, 3.858448, 4.390675], [1.588828, 3.858448, 7.317792], [1.588828, 3.858448, 10.244909], [4.143072, 4.015002, 1.463558], [4.143072, 4.015002, 4.390675], [4.143072, 4.015002, 7.317792], [-1.259138, 7.884767, 1.463558], [-1.259138, 7.884767, 4.390675], [-1.259138, 7.884767, 7.317792], [-1.259138, 7.884767, 10.244909], [1.295106, 8.041321, 1.463558], [1.295106, 8.041321, 4.390675], [1.295106, 8.041321, 7.317792], [1.509995, 0.014616, 1.463558], [1.509995, 0.014616, 4.390675], [1.509995, 0.014616, 7.317792], [1.509995, 0.014616, 10.244909], [2.954693, 4.054115, 0.0], [2.954693, 4.054115, 2.927117], [2.954693, 4.054115, 5.854234], [2.954693, 4.054115, 8.781351], [-0.070759, 7.845654, 2.927117], [-0.070759, 7.845654, 5.854234], [-0.070759, 7.845654, 8.781351], [1.391774, 1.89577, 1.463558], [1.391774, 1.89577, 4.390675], [1.391774, 1.89577, 7.317792], [1.49216, 10.003999, 1.463558], [1.49216, 10.003999, 4.390675], [1.49216, 10.003999, 7.317792], [1.49216, 10.003999, 10.244909], [4.36664, 1.090225, 0.0], [4.36664, 1.090225, 2.927117], [4.36664, 1.090225, 5.854234], [4.36664, 1.090225, 8.781351], [-1.482705, 10.809544, 2.927117], [-1.482705, 10.809544, 5.854234], [-1.482705, 10.809544, 8.781351], [-0.020172, 4.85966, 1.463558], [-0.020172, 4.85966, 4.390675], [-0.020172, 4.85966, 7.317792], [2.904107, 7.040109, 1.463558], [2.904107, 7.040109, 4.390675], [2.904107, 7.040109, 7.317792], [2.904107, 7.040109, 10.244909], [0.15384, 1.95406, 11.764375], [0.15384, 1.95406, 14.803306], [0.15384, 1.95406, 17.842237], [2.766487, 2.062662, 11.764375], [2.766487, 2.062662, 14.803306], [2.766487, 2.062662, 17.842237], [2.766487, 2.062662, 0.0], [0.036774, 5.905395, 11.764375], [0.036774, 5.905395, 14.803306], [0.036774, 5.905395, 17.842237], [2.84716, 5.994374, 11.764375], [2.84716, 5.994374, 14.803306], [2.84716, 5.994374, 17.842237], [2.84716, 5.994374, 0.0], [0.117447, 9.837107, 11.764375], [0.117447, 9.837107, 14.803306], [0.117447, 9.837107, 17.842237], [2.730094, 9.945709, 11.764375], [2.730094, 9.945709, 14.803306], [2.730094, 9.945709, 17.842237], [2.730094, 9.945709, 0.0], [4.309693, 0.04449, 10.244909], [4.309693, 0.04449, 13.28384], [4.309693, 0.04449, 16.322771], [4.309693, 0.04449, 19.361702], [1.57998, 3.887223, 13.28384], [1.57998, 3.887223, 16.322771], [1.57998, 3.887223, 19.361702], [4.192627, 3.995825, 10.244909], [4.192627, 3.995825, 13.28384], [4.192627, 3.995825, 16.322771], [4.192627, 3.995825, 19.361702], [-1.308693, 7.903944, 13.28384], [-1.308693, 7.903944, 16.322771], [-1.308693, 7.903944, 19.361702], [1.303954, 8.012546, 10.244909], [1.303954, 8.012546, 13.28384], [1.303954, 8.012546, 16.322771], [1.303954, 8.012546, 19.361702], [-1.425759, 11.855279, 13.28384], [-1.425759, 11.855279, 16.322771], [-1.425759, 11.855279, 19.361702], [2.983887, 4.061075, 11.764375], [2.983887, 4.061075, 14.803306], [2.983887, 4.061075, 17.842237], [-0.099953, 7.838694, 11.764375], [-0.099953, 7.838694, 14.803306], [-0.099953, 7.838694, 17.842237], [-0.099953, 7.838694, 0.0], [1.36258, 1.88881, 10.244909], [1.36258, 1.88881, 13.28384], [1.36258, 1.88881, 16.322771], [1.36258, 1.88881, 19.361702], [1.521354, 10.01096, 13.28384], [1.521354, 10.01096, 16.322771], [1.521354, 10.01096, 19.361702], [4.352297, 1.077577, 11.764375], [4.352297, 1.077577, 14.803306], [4.352297, 1.077577, 17.842237], [-1.468363, 10.822192, 11.764375], [-1.468363, 10.822192, 14.803306], [-1.468363, 10.822192, 17.842237], [-1.468363, 10.822192, 0.0], [-0.00583, 4.872308, 10.244909], [-0.00583, 4.872308, 13.28384], [-0.00583, 4.872308, 16.322771], [-0.00583, 4.872308, 19.361702], [2.889764, 7.027461, 13.28384], [2.889764, 7.027461, 16.322771], [2.889764, 7.027461, 19.361702]]}, "structure_after_relaxing_A": {"symbols": ["O", "O", "O", "O", "O", "O", "O", "O", "O", "O", "O", "O", "O", "O", "O", "O", "O", "O", "O", "O", "O", "O", "O", "O", "O", "O", "O", "O", "O", "O", "O", "O", "O", "O", "O", "O", "O", "O", "O", "O", "O", "O", "Al", "Al", "Al", "Al", "Al", "Al", "Al", "Al", "Al", "Al", "Al", "Al", "Al", "Al", "Ga", "Ga", "Ga", "Ga", "Ga", "Ga", "Ga", "Ga", "Ga", "Ga", "Ga", "Ga", "Ga", "Ga", "O", "O", "O", "O", "O", "O", "O", "O", "O", "O", "O", "O", "O", "O", "O", "O", "O", "O", "O", "O", "O", "O", "O", "O", "O", "O", "O", "O", "O", "O", "O", "O", "O", "O", "O", "O", "O", "O", "O", "O", "O", "O", "Ga", "Ga", "Ga", "Ga", "Ga", "Ga", "Ga", "Ga", "Ga", "Ga", "Ga", "Ga", "Ga", "Ga", "Ga", "Ga", "Ga", "Ga", "Ga", "Ga", "Ga", "Ga", "Ga", "Ga", "Ga", "Ga", "Ga", "Ga"], "cell": [[5.809, 0.0, 0.0], [-2.925066, 11.899769, 0.0], [0.0, 0.0, 20.881168]], "positions": [[0.182087, 1.941157, 0.028746], [0.204166, 1.933121, 2.92767], [0.203395, 1.934882, 5.854234], [0.169486, 1.934358, 8.734862], [2.759279, 2.090506, 2.927663], [2.757639, 2.091436, 5.854234], [2.772302, 2.096477, 8.744616], [0.040181, 5.910147, -0.037747], [0.045621, 5.956303, 2.916969], [0.047462, 5.9645, 5.854234], [0.052918, 5.973077, 8.794751], [2.827449, 5.92816, 2.928121], [2.836472, 5.935269, 5.854234], [2.838129, 5.937781, 8.797433], [0.127609, 9.844765, 0.018814], [0.126831, 9.813159, 2.929528], [0.126295, 9.808333, 5.854234], [0.125991, 9.808594, 8.785819], [2.680949, 9.981511, 2.931906], [2.680539, 9.964887, 5.854234], [2.669581, 9.972986, 8.786249], [1.375596, 11.887666, 1.447476], [1.373939, 11.885154, 4.390675], [1.364916, 11.878044, 7.316788], [1.588524, 3.85871, 1.45909], [1.588828, 3.858448, 4.390675], [1.589364, 3.863275, 7.315381], [1.590142, 3.894881, 10.226095], [4.132114, 4.023102, 1.45866], [4.143072, 4.015002, 4.390675], [4.143482, 4.031627, 7.313003], [-1.293047, 7.884243, 1.510047], [-1.259138, 7.884767, 4.390675], [-1.258367, 7.883005, 7.317239], [-1.280446, 7.891042, 10.216163], [1.309769, 8.046362, 1.500293], [1.295106, 8.041321, 4.390675], [1.296746, 8.04039, 7.317246], [1.515451, 0.023193, 1.450158], [1.509995, 0.014616, 4.390675], [1.508154, 0.006418, 7.32794], [1.502714, -0.039737, 10.282656], [2.954895, 4.053326, -0.012667], [2.953264, 4.053569, 2.928527], [2.954693, 4.054115, 5.854234], [2.958478, 4.057706, 8.772474], [-0.068161, 7.842261, 2.937305], [-0.070759, 7.845654, 5.854234], [-0.065371, 7.850346, 8.776709], [1.397162, 1.900462, 1.4682], [1.391774, 1.89577, 4.390675], [1.394372, 1.892376, 7.307604], [1.495945, 10.00759, 1.472435], [1.49216, 10.003999, 4.390675], [1.490731, 10.003454, 7.316382], [1.492362, 10.003211, 10.257576], [4.356087, 1.09334, -0.018681], [4.368415, 1.084633, 2.920523], [4.36664, 1.090225, 5.854234], [4.350194, 1.069226, 8.789907], [-1.479193, 10.81575, 2.919073], [-1.482705, 10.809544, 5.854234], [-1.487149, 10.793359, 8.789739], [-0.024616, 4.843474, 1.45517], [-0.020172, 4.85966, 4.390675], [-0.01666, 4.865866, 7.325836], [2.887661, 7.019111, 1.455002], [2.904107, 7.040109, 4.390675], [2.905882, 7.034518, 7.324386], [2.893554, 7.043225, 10.26359], [0.140217, 1.960665, 11.771385], [0.15384, 1.95406, 14.803306], [0.152918, 1.971682, 17.8465], [2.768328, 2.063862, 11.770818], [2.766487, 2.062662, 14.803306], [2.766137, 2.067285, 17.844816], [2.770843, 2.102016, 0.019646], [0.038472, 5.907574, 11.780692], [0.036774, 5.905395, 14.803306], [0.027932, 5.896227, 17.844208], [2.851111, 6.002619, 11.777371], [2.84716, 5.994374, 14.803306], [2.843513, 5.984128, 17.832268], [2.839901, 5.938136, -0.035591], [0.129193, 9.838695, 11.723593], [0.117447, 9.837107, 14.803306], [0.119415, 9.835105, 17.842845], [2.696914, 9.94655, 11.716009], [2.730094, 9.945709, 14.803306], [2.730174, 9.944978, 17.8421], [2.709146, 9.956802, 0.028834], [4.302434, -0.011748, 10.2805], [4.306046, 0.034243, 13.293809], [4.309693, 0.04449, 16.322771], [4.313644, 0.052735, 19.348706], [1.581948, 3.88522, 13.283232], [1.57998, 3.887223, 16.322771], [1.591726, 3.888811, 19.402484], [4.171679, 4.006918, 10.216075], [4.192707, 3.995094, 13.283977], [4.192627, 3.995825, 16.322771], [4.159447, 3.996666, 19.410068], [-1.309615, 7.921566, 13.279577], [-1.308693, 7.903944, 16.322771], [-1.322316, 7.910549, 19.354692], [1.30831, 8.051901, 10.225263], [1.303604, 8.017169, 13.281261], [1.303954, 8.012546, 16.322771], [1.305795, 8.013747, 19.355259], [-1.434601, 11.846112, 13.281869], [-1.425759, 11.855279, 16.322771], [-1.424061, 11.857458, 19.345385], [2.990326, 4.065258, 11.759349], [2.983887, 4.061075, 14.803306], [2.988956, 4.056566, 17.852935], [-0.099406, 7.840198, 11.756495], [-0.099953, 7.838694, 14.803306], [-0.101117, 7.836433, 17.844394], [-0.102046, 7.838487, -0.01609], [1.360487, 1.888603, 10.260999], [1.361416, 1.886548, 13.281683], [1.36258, 1.88881, 16.322771], [1.363127, 1.890314, 19.369582], [1.526423, 10.00645, 13.273142], [1.521354, 10.01096, 16.322771], [1.527793, 10.015143, 19.366728], [4.346849, 1.058565, 11.771953], [4.352297, 1.077577, 14.803306], [4.354942, 1.083493, 17.834721], [-1.482595, 10.797484, 11.772221], [-1.468363, 10.822192, 14.803306], [-1.466018, 10.815811, 17.835521], [-1.47639, 10.824649, -0.018754], [-0.013857, 4.874765, 10.263663], [-0.003485, 4.865927, 13.290556], [-0.00583, 4.872308, 16.322771], [-0.020062, 4.847599, 19.353856], [2.892409, 7.033377, 13.291356], [2.889764, 7.027461, 16.322771], [2.884316, 7.008449, 19.354124]]}}, "run_times": ["r²SCAN relaxation of a strained layer in the DFT code, 2 runs (20 atoms): 23 to 43 s each on 16 vCPUs (AMD EPYC, Intel Xeon).", "r²SCAN bands and permittivity of a strained layer in the DFT code, 2 runs (20 atoms): 193 to 545 s each on 16 vCPUs (AMD EPYC, Intel Xeon).", "r²SCAN, HSE06, dielectric-dependent hybrid and spin–orbit levels of a strained layer in the DFT code, 2 runs (20 atoms): 45 to 74 s each on 16 vCPUs (AMD EPYC).", "r²SCAN relaxation of the superlattice (140 atoms): 97 s on 16 vCPUs (AMD EPYC)."]}